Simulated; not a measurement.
{"series": "Knocking atoms off GaAs(110), with one OH on each top Ga and one H on each top As, along the normal", "what_changes": "the kicked atoms", "about": "These values are gathered from the members' own records, and the series may have further members that aren't given here. A pair of members is compared in the methods that have both. The methods disagree on it if two put it in opposite orders, each by more than any stated margin, and it's otherwise too close to tell if one is within that margin. Signs are counted likewise. A percentage is null where the mean size is within the margin. Agreement between methods doesn't show that they're right.", "quantities": [{"quantity": "the least kick that takes it off, in eV", "methods_and_checks": ["Molecular dynamics in r²SCAN in VASP, on few k-points, with each threshold found to within 3%. Where surfaces are compared, each has one site, chosen for its few bonds to the host, and beside a foreign atom if any is. It needn't be the easiest site. A group's atoms all get the same velocity, and the threshold for a recoil of just one of them could be quite different. A sample was searched again in other functionals. Three thresholds in r²SCAN were checked against electron-beam damage. A threshold's largest part is the energy to free an atom, which was checked by 24 elements' cohesive energies, without zero-point or spin–orbit terms. In r²SCAN those are a mean of 0.36 eV (6%) off, and the differences between elements 0.51 eV (25%), of which 94% have the right sign. The three thresholds meet the marks that were set beforehand, and those differences miss theirs, of 20%. Neither check has a surface of this sort, so it's unchecked."], "members": [{"member": "AsH from atom 54, with 3 bonds to Ga", "note": "Its own record lists doubts.", "r²SCAN": 8.43}, {"member": "Ga(OH) from atom 48, with 3 bonds to As", "note": "Its own record lists doubts.", "r²SCAN": 6.47}, {"member": "H from atom 69, with 1 bond to O", "note": "After a weaker kick it comes back while moving fast sideways, and might then bounce off.", "r²SCAN": 6.03}, {"member": "OH from atom 60, with 1 bond to Ga", "r²SCAN": 4.64}]}, {"quantity": "the frozen removal energy, in eV", "methods_and_checks": ["In VASP, on few k-points. The energy to take the kicked atoms far away with every atom frozen, theirs and the slab's, as single points on the r²SCAN structure. The slab and the free atoms are each neutral, and each the lowest that a few starting spins led to. The other methods start from r²SCAN's electronic states, and only rVV10 has long-range dispersion. Nothing relaxes, so it's more than a desorption energy. It can't be measured."], "members": [{"member": "AsH from atom 54, with 3 bonds to Ga", "note": "Its own record lists doubts.", "r²SCAN": 5.34, "r²SCAN+rVV10": 5.56, "PBEsol": 5.43, "RPBE": 4.35, "HSE06": 5.32}, {"member": "Ga(OH) from atom 48, with 3 bonds to As", "note": "Its own record lists doubts.", "r²SCAN": 4.28, "r²SCAN+rVV10": 4.53, "PBEsol": 4.2, "RPBE": 3.21, "HSE06": 4.3}, {"member": "H from atom 69, with 1 bond to O", "r²SCAN": 5.1, "r²SCAN+rVV10": 5.12, "PBEsol": 5.26, "RPBE": 4.89, "HSE06": 5.14}, {"member": "OH from atom 60, with 1 bond to Ga", "r²SCAN": 4.22, "r²SCAN+rVV10": 4.3, "PBEsol": 4.56, "RPBE": 3.96, "HSE06": 4.19}], "agreement": {"margin": 0.1, "all methods": {"on_each_member's_sign": {"agree": 4, "disagree": 0}, "on_each_pair's_order": {"agree": 4, "disagree": 2}}, "r²SCAN+rVV10 against r²SCAN": {"on_each_member's_sign": {"agree": 4, "disagree": 0}, "on_each_pair's_order": {"agree": 5, "disagree": 0, "too_close_to_tell": 1}, "mean_difference": 0.143, "mean_absolute_difference_as_percent_of_the_mean_size": 3.0, "mean_absolute_difference_in_changes_between_members_as_percent_of_their_mean_size": 19.9}, "PBEsol against r²SCAN": {"on_each_member's_sign": {"agree": 4, "disagree": 0}, "on_each_pair's_order": {"agree": 5, "disagree": 0, "too_close_to_tell": 1}, "mean_difference": 0.127, "mean_absolute_difference_as_percent_of_the_mean_size": 3.5, "mean_absolute_difference_in_changes_between_members_as_percent_of_their_mean_size": 31.8}, "RPBE against r²SCAN": {"on_each_member's_sign": {"agree": 4, "disagree": 0}, "on_each_pair's_order": {"agree": 4, "disagree": 1, "too_close_to_tell": 1}, "mean_difference": -0.633, "mean_absolute_difference_as_percent_of_the_mean_size": 13.4, "mean_absolute_difference_in_changes_between_members_as_percent_of_their_mean_size": 79.2}, "HSE06 against r²SCAN": {"on_each_member's_sign": {"agree": 4, "disagree": 0}, "on_each_pair's_order": {"agree": 5, "disagree": 0, "too_close_to_tell": 1}, "mean_difference": 0.0025, "mean_absolute_difference_as_percent_of_the_mean_size": 0.6, "mean_absolute_difference_in_changes_between_members_as_percent_of_their_mean_size": 6.0}}}]}